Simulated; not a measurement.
{"formula": "Ni5Al3", "space_group": "Cmmm", "property": "phonon spectrum", "method": {"name": "harmonic phonons by finite displacements in r²SCAN", "program": "The DFT code for the forces and phonopy 4.13 for the interpolation, with our own scripts for the force constants and sums", "known_error": "In our tests on crystals that r²SCAN makes metals without moments, the entropy at 298 K was typically 2% from the measured one and at worst 13% too low (13 crystals), the highest optical frequency at Γ, without any longitudinal shift, typically 4% and at worst 14% (14), and the zone's boundary wasn't tested."}, "notes": ["The force constants are from frozen waves at 6 distinct wavevectors, on a superlattice that is at least 7 Å across.", "The electrons are smeared by 0.15 eV, which weakens any anomaly that comes from the Fermi surface.", "On a superlattice under 10 Å across the displacements may be off by 5% or more, since it has few of the long waves on which they rest.", "The sums over the modes are given whether or not the crystal survives to each temperature, and leave out anharmonicity, thermal expansion and the electrons' part.", "The k-points can move a metal's low modes far: in our tests a denser mesh raised one by half in one metal, and made a large imaginary one real in another.", "An instability that the Fermi surface causes between the calculated wavevectors could be missed, as could a weak one to a uniform strain.", "The Debye temperature is that of a Debye spectrum with the same mean frequency, and can lie far from the usual one, which rests on the sound waves.", "The dispersion's lines are in the reciprocal axes of the conventional cell, and run from Γ up to the wave that doubles the primitive cell. A point with * is interpolated, which is least sure for the lowest branches, and can make a real mode imaginary. On a superlattice under 10 Å across, a low mode with * can be off by half or more, as one was in our test of HfVGe.", "Wavevectors q are in the reciprocal axes of the conventional cell."], "structure": {"cell": {"a": 6.593, "b": 7.385, "c": 3.726}, "sites": [["Ni", "2a", 0, 0, 0], ["Ni", "4e", 0.25, 0.25, 0], ["Ni", "4h", 0.2765, 0, 0.5], ["Al", "2b", 0.5, 0, 0], ["Al", "4j", 0, 0.2206, 0.5]], "relaxed_in": "r²SCAN", "starting_structure": "a calculated one from the Materials Project"}, "values": {"has_imaginary_modes": false, "highest_frequency_cm-1": 418, "optical_frequencies_at_gamma_cm-1": [126, 140, 157, 169, 190, 195, 208, 210, 213, 216, 242, 266, 298, 319, 326, 330, 331, 336, 355, 360, 409], "frequencies_at_zone_boundary_cm-1": {"q = (1/2, 1/2, 0)": [80, 81, 119, 136, 180, 184, 185, 198, 199, 202, 203, 210, 225, 226, 260, 288, 320, 320, 330, 334, 337, 353, 360, 406], "q = (0, 0, 1/2)": [104, 117, 125, 140, 142, 153, 163, 174, 177, 180, 186, 202, 208, 225, 259, 308, 313, 317, 326, 339, 343, 367, 376, 418], "q = (1/2, 1/2, 1/2)": [133, 133, 138, 150, 171, 174, 175, 181, 186, 196, 202, 206, 208, 215, 258, 281, 304, 326, 326, 340, 349, 363, 373, 415], "q = (1, 0, 1/2)": [146, 146, 149, 160, 166, 182, 185, 188, 191, 200, 201, 212, 219, 235, 243, 281, 309, 318, 331, 333, 338, 358, 378, 417], "q = (1, 0, 0)": [153, 160, 163, 165, 167, 181, 185, 189, 201, 206, 211, 217, 226, 231, 236, 283, 316, 327, 329, 331, 339, 345, 357, 406]}, "dispersion_cm-1": {"(ζ, 0, 0)": {"ζ = 0": [0, 0, 0, 126, 140, 157, 169, 190, 195, 208, 210, 213, 216, 242, 266, 298, 319, 326, 330, 331, 336, 355, 360, 409], "ζ = 1/4*": [53, 55, 70, 126, 137, 171, 182, 183, 186, 209, 212, 213, 219, 241, 262, 297, 321, 327, 329, 330, 335, 355, 360, 408], "ζ = 1/2*": [101, 105, 131, 138, 144, 169, 177, 192, 202, 202, 205, 219, 228, 238, 251, 291, 324, 326, 329, 329, 335, 355, 359, 406], "ζ = 3/4*": [140, 144, 155, 161, 164, 168, 180, 190, 196, 204, 215, 221, 232, 234, 235, 285, 318, 328, 329, 330, 336, 350, 358, 406], "ζ = 1": [153, 160, 163, 165, 167, 181, 185, 189, 201, 206, 211, 217, 226, 231, 236, 283, 316, 327, 329, 331, 339, 345, 357, 406]}, "(0, ζ, 0)": {"ζ = 0": [0, 0, 0, 126, 140, 157, 169, 190, 195, 208, 210, 213, 216, 242, 266, 298, 319, 326, 330, 331, 336, 355, 360, 409], "ζ = 1/4*": [46, 53, 71, 132, 143, 166, 171, 183, 193, 210, 211, 216, 216, 240, 265, 297, 318, 322, 331, 334, 334, 354, 360, 408], "ζ = 1/2*": [89, 101, 134, 150, 151, 174, 178, 184, 189, 201, 213, 214, 226, 237, 257, 295, 316, 320, 331, 333, 337, 351, 360, 407], "ζ = 3/4*": [127, 140, 159, 169, 173, 180, 182, 188, 189, 198, 208, 217, 234, 235, 239, 289, 315, 323, 330, 335, 336, 347, 359, 406], "ζ = 1": [153, 160, 163, 165, 167, 181, 185, 189, 201, 206, 211, 217, 226, 231, 236, 283, 316, 327, 329, 331, 339, 345, 357, 406]}, "(0, 0, ζ)": {"ζ = 0": [0, 0, 0, 126, 140, 157, 169, 190, 195, 208, 210, 213, 216, 242, 266, 298, 319, 326, 330, 331, 336, 355, 360, 409], "ζ = 1/8*": [46, 47, 71, 125, 136, 154, 166, 186, 195, 202, 206, 214, 214, 244, 260, 287, 320, 322, 333, 339, 343, 356, 359, 410], "ζ = 1/4*": [88, 90, 124, 126, 129, 144, 163, 180, 191, 191, 197, 207, 220, 235, 250, 289, 315, 321, 337, 344, 346, 360, 364, 413], "ζ = 3/8*": [109, 119, 126, 127, 131, 142, 175, 181, 182, 182, 191, 194, 211, 224, 256, 300, 312, 318, 334, 341, 342, 365, 373, 417], "ζ = 1/2": [104, 117, 125, 140, 142, 153, 163, 174, 177, 180, 186, 202, 208, 225, 259, 308, 313, 317, 326, 339, 343, 367, 376, 418]}}, "density_of_states": {"bin_width_cm-1": 25, "percent_of_modes": [0, 0, 1, 2, 4, 7, 11, 16, 14, 5, 3, 4, 8, 13, 8, 0, 4]}, "mean_frequency_cm-1": 240, "mean_frequency_by_element_cm-1": {"Ni": 198, "Al": 311}, "debye_temperature_of_the_mean_frequency_K": 461, "widest_gap_cm-1": 28, "branch_groups": [{"branches": 23, "range_cm-1": [0, 378], "kinetic_energy_percent": {"Ni": 65, "Al": 35}}, {"branches": 1, "range_cm-1": [406, 418], "kinetic_energy_percent": {"Al": 89, "Ni": 11}}], "zero_point_energy_meV_per_atom": 44.7, "vibrational_free_energy_meV_per_atom": {"50 K": 45, "100 K": 43, "200 K": 32, "298 K": 11, "600 K": -94, "1000 K": -292}, "vibrational_entropy_J_per_K_mol_atoms": {"50 K": 1.0, "100 K": 5.5, "200 K": 16.2, "298 K": 24.5, "600 K": 40.9, "1000 K": 53.4}, "isochoric_heat_capacity_J_per_K_mol_atoms": {"50 K": 3.0, "100 K": 10.9, "200 K": 19.3, "298 K": 22.1, "600 K": 24.2, "1000 K": 24.7}, "isochoric_specific_heat_at_298_K_J_per_g_K": 0.472, "mean_on_site_force_constant_N_per_m": {"Ni": 149, "Al": 163}, "rms_displacement_along_one_axis_at_298_K_Å": {"Ni": 0.068, "Al": 0.07}, "rms_displacement_along_one_axis_at_0_K_Å": {"Ni": 0.04, "Al": 0.047}, "rms_displacement_by_axis_at_298_K_Å": {"Ni": {"a": 0.071, "b": 0.067, "c": 0.067}, "Al": {"a": 0.074, "b": 0.069, "c": 0.066}}}, "ground_state": {"method": "r²SCAN", "program": "dft", "energy_above_hull_meV_per_atom": 0, "magnetic_order": "none"}, "notes_on_the_results": {"notes": ["The zone's boundary is listed only where a wave doubles the cell. The softest mode there has 73% of its kinetic energy on Ni and 27% on Al."]}, "run_times": {"this_property": ["r²SCAN single point (8 atoms, 1,024 k-points): 42 s on 4 vCPUs (Intel Xeon).", "r²SCAN single point, 39 runs: from 23 s (8 atoms, 1,024 k-points) to 2.3 min (16 atoms, 512 k-points) on 16 vCPUs, summing to 46 min.", "phonopy, phonon spectrum and thermal properties from given force constants (8 atoms): 1 s on 4 vCPUs (AMD EPYC).", "phonopy, phonon density of states from given force constants (8 atoms): 1 s on 4 vCPUs (AMD EPYC).", "phonopy, phonon dispersion from given force constants (8 atoms): 1 s on 4 vCPUs (AMD EPYC).", "Together these used 12 vCPU-hours."]}}